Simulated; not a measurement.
{"formula": "BaLa2ZnS5", "space_group": "I4/mcm", "property": "point defect", "of": {"defect": "Li on Zn's site"}, "method": {"name": "HSE06 supercell at one k-point, with the atoms held where r²SCAN left them after a search in PBEsol, and corrected for its size", "program": "VASP 6.6.1, with our DFT code for the band gap and the permittivities, and pydefect 0.10.1 for the correction", "known_error": "Only two deep acceptors' levels were checked, which were 0.06 and 0.13 eV deeper than measured; it binds localised holes less deeply than our study in r²SCAN, by up to 2 eV in the widest gaps."}, "notes": ["Charges from +1 to −1 were calculated, in a supercell of 72 atoms whose images lie 11.3 Å apart. There, at one mean-value k-point, away from Γ, VASP relaxed nine defect structures with PBEsol, and then, with r²SCAN, the best at each charge that the defect held. A relaxation stops, often at its first step in the second functional, once it is predicted to gain under 4 meV more in the first or 8 meV in the second, and that gain is counted. One that runs out of steps may have up to 50 meV left. The size correction (after Kumagai and Oba) uses a static permittivity of 20 to 22 by axis.", "This Li has no valence electron left to give once the defect's charge is −1, so at +1 the further holes are on the host's atoms. Only the nearest neighbours are listed, so longer bonds may be left out.", "The remaining notes are on the crystal's structure and ground state.", "The gap in r²SCAN is typically 20 to 30% too narrow, by our tests."], "caution": "Some of these results are doubtful; see the notes after them.", "values": {"host_band_gap_eV": 2.33, "stable_charges": [1, -1], "transition_levels": [{"charges": "+1/-1", "above_valence_band_eV": 0.28, "below_conduction_band_eV": 2.05}]}, "structure": {"cell": {"a": 8.009, "c": 13.671}, "sites": [["Ba", "4a", 0, 0, 0.25], ["La", "8h", 0.1632, 0.6632, 0], ["Zn", "4b", 0, 0.5, 0.25], ["S", "4c", 0, 0, 0], ["S", "16l", 0.1495, 0.6495, 0.3633]], "relaxed_in": "r²SCAN", "starting_structure": "a measured one from the Crystallography Open Database"}, "ground_state": {"method": "r²SCAN", "program": "our DFT code", "energy_above_hull_meV_per_atom": 0, "magnetic_order": "none"}, "notes_on_the_results": {"notes": ["VASP then ran HSE06 on three of the defect's structures and on the perfect cell, with the atoms held. Those are the states that were stable in r²SCAN or might become so, and the hybrid hasn't tested any other charge. The valence-band top is the perfect cell's highest level, moved by r²SCAN's step from its k-point to the true top, and the gap of 2.3 eV is HSE06's by our DFT code.", "As the Fermi level rises through the gap, the defect's charge goes from +1 to −1. (+1/−1) lies 0.28 eV above the valence-band top and 2.05 eV below the conduction-band bottom. It takes more than one electron at once (negative U), and there the charge 0 lies 0.23 eV higher.", "Counting from the valence-band top, the study from r²SCAN's energies, in the same gap, has (+1/0) at 0.20 eV; (0/−1) at 0.20 eV. That study's energy at a charge of 0 isn't plain r²SCAN's, whose self-interaction tends to spread a carrier. The trapped hole's energy is taken from its orbital, as calculated in the same structure without that carrier.", "At a charge of −1, it has 4 S at 2.34 Å, where Zn had 4 S at 2.29 Å. At a charge of +1, it has 4 S at 2.17 to 2.28 Å, where Zn had 4 S at 2.29 Å, and lies 0.4 Å off the site, and two S have formed a bond of 2.12 Å.", "Much of the conduction-band bottom lies on La, whose 4f levels r²SCAN misplaces, so the defect's levels are less sure than usual."]}, "run_times": {"this_property": ["Our DFT code, r²SCAN single point (18 atoms, 3×3×3 k-mesh): 11 s on 4 vCPUs (AMD EPYC).", "Our DFT code, HSE06 single point with band energies (18 atoms, 3×3×3 k-mesh, bands at 1 k-point): 1.8 min on 16 vCPUs (AMD EPYC).", "Our DFT code, r²SCAN single point with band energies (18 atoms, 75 k-points, bands at 4 k-points): 19 s on 4 vCPUs (AMD EPYC).", "Our DFT code, r²SCAN DFPT Γ-point phonons, permittivity and Born charges with their ground state (18 atoms, 32 k-points, further k-points of its own for the field's response): 43 s on 16 vCPUs (AMD EPYC).", "pydefect, finite-size charge corrections, 16 runs: 2 to 5 s each on 4 vCPUs, summing to 53 s.", "Its runs, timed or not, include those on the perfect crystal, and the semilocal search for the defect's structures."]}}